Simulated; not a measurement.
{"formula": "Sr3Mn2N4", "space_group": "Pnna", "property": "band gap and magnetic moments under pressure", "method": {"name": "r²SCAN, from cells of slightly less and more volume with the shape and atoms relaxed, at 0 K", "program": "dft", "known_error": "In our tests of r²SCAN on nine mostly stiff crystals without moments, the gap's dE/d ln V was on average 1.0 eV from the measured one and its dE/dP 7 meV per GPa, though a soft crystal's error per GPa can be many times that, and those tests say nothing of a magnet's slopes."}, "notes": ["The remaining notes are on the crystal's structure and ground state.", "r²SCAN can choose the wrong magnetic order, or give one to a crystal that really has none."], "caution": "Some of these results are doubtful; see the notes after them.", "values": {"gap_slope_with_pressure_meV_per_GPa": -5.4, "gap_slope_with_log_volume_eV": 0.48, "least_direct_gap_slope_with_log_volume_eV": -0.25, "log_moment_slope_with_log_volume": 0.75, "hydrostatic_bulk_modulus_GPa": 88.0}, "structure": {"cell": {"a": 5.852, "b": 10.029, "c": 9.561}, "sites": [["Sr", "4c", 0.25, 0, 0.0993], ["Sr", "8e", 0.1075, 0.1581, 0.4151], ["Mn", "4c", 0.25, 0, 0.7659], ["Mn", "4d", 0.6323, 0.25, 0.25], ["N", "8e", 0.0138, 0.0818, 0.666], ["N", "8e", 0.1397, 0.6382, 0.6304]], "relaxed_in": "r²SCAN", "starting_structure": "a calculated one from the Materials Project"}, "ground_state": {"method": "r²SCAN", "program": "dft", "energy_above_hull_meV_per_atom": 9, "band_gap_eV": 0.5, "magnetic_order": "antiferromagnetic"}, "notes_on_the_results": {"notes": ["With 2% less and more volume (steps of 0.02 in ln V), and the shape and atoms relaxed, in the same magnetic order, the pressure changes by +1.84 and −1.67 GPa, which is a bulk modulus of 88.0 GPa. Each 1% of volume changes a by 0.26%, b by 0.35% and c by 0.39%.", "The r²SCAN gap changes by −9 meV when squeezed and by +10 meV when stretched, so dE/d ln V is 0.48 eV and dE/dP is −5.4 meV per GPa.", "The least direct gap changes by +5 meV when squeezed and by −5 meV when stretched, so its dE/d ln V is −0.25 eV and its dE/dP is 2.9 meV per GPa.", "The integral of the spin density's size, which is 0.71 μB per atom, changes by −1.53% when squeezed and by +1.48% when stretched, so d ln m/d ln V is 0.75.", "A slope of under 1 eV in the volume is within the method's error, so even its sign is unsure.", "The remaining notes are on the crystal's structure and ground state.", "Without a U, the gap in r²SCAN of a compound with moments on an open d shell can be several times too narrow."]}, "run_times": {"this_property": ["r²SCAN relaxation in a fixed cell, 7 runs (72 atoms, 32 k-points, spin-polarised): from 3.0 min (3 steps) to 12 min (6 steps) on 16 vCPUs (Intel Xeon), summing to 35 min.", "r²SCAN single point with band energies, 3 runs (72 atoms, 32 k-points, bands at 67 k-points, spin-polarised): 3.6 to 5.2 min each on 16 vCPUs (Intel Xeon), summing to 13 min.", "Together these used 13 vCPU-hours."]}}